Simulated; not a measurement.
{"property": "formation energy and charge levels of a defect in a 2D semiconductor or insulator", "host": "monolayer WSe₂ (2H)", "formula": "WSe2", "defect": "Ba on a site of W", "symbol": "Ba_W", "series": ["Atoms on a site of W, in monolayer WSe₂, with what is put in changing", "Monolayers with Ba on the site of a cation, with the host changing"], "method": "Plane-wave PAW DFT in our DFT code, on a free-standing monolayer that repeats only in its plane, with no symmetry and no vibrations. r²SCAN+rVV10 made 92 rough relaxations in a cell of 48 sites at one k-point, from different sites, remade bonds, random moves and net spins, and from the lowest neutral shapes among 120 relaxations in a learned potential. The search had no starts from the learned potential PET-MAD. In 3,051 other cases its starts gave a neutral form over 0.1 eV (4% of a typical gap) below the other first starts' in 1.0%, and such a form of another defect in 2.4%. That test covered only neutral states. r²SCAN+rVV10 relaxed the lowest few at each charge in the main cell of 108 sites at Γ, and HSE06, which has no dispersion here, relaxed the lowest few of those, and each charge's shape at the next. r²SCAN+rVV10 also tried HSE06's lowest. rev-vdW-DF2 relaxed only r²SCAN+rVV10's lowest, or failing that HSE06's. Each of these three functionals has its own lattice, which is held. Forces were brought under 0.025 eV/Å. The charges from −2 to +2 were tried. The screened hybrid is a single point on HSE06's structure. It is r²SCAN with a share of exact exchange that follows the sheet's calculated screening, from 6% at short range to 100% at long range. Spin–orbit coupling is only in the values that name it, which are single points with any moment along the normal. Each listed charge's lowest state in the main cell was tested by our DFT code's search for lower electronic states. A charged cell is corrected to a lone defect by our own form of the dielectric-slab correction (after Komsa and others, Phys. Rev. X 4, 031044), with r²SCAN+rVV10's static polarisabilities and the far atoms' potentials.", "lab_check_and_known_error": "This kind missed its lab check for levels, sites and ionisation energies, and passed it for the type of doping. The levels were measured by tunnelling in Mo and W dichalcogenides on substrates, while these sheets are free, and are themselves uncertain by 0.1 to 0.35 eV. With spin–orbit shifts added, HSE06's one-electron levels missed 21 measured depths by 0.30 eV on average (14% of the gap, against a mark of 10%), mostly by being shallower, and ordered 87% of clearly different pairs rightly. Its charge transition levels missed 12 by 0.29 eV (15%), the screened hybrid's by 0.27 (14%), and both ordered only 55% rightly. HSE06 had the measured type of doping in 24 of 26 cases, and the site, shape or spin in 10 of 14, some of them measured on thicker crystals, and two hosts' ionisation energies missed by 3% on average. Before doubtful measurements were set aside those were 25 of 29, 10 of 15 and, for three hosts, 6%. No formation energy was checked against a measurement. In r²SCAN+rVV10, and mostly in Mo and W dichalcogenides, a cell about twice as large moved formation energies and levels by 0.02 eV on average (under 1% of the mean energy or gap), though a shallow carrier's can move by 0.2. In that functional VASP repeated 49 formation energies to 0.02 eV on average (0.7% of their mean size), and 99 levels to under 0.01 eV (0.3% of the gap). In 59 cases from across this kind, a search with three times the starts found an HSE06 state that was over 0.1 eV lower (4% of a typical gap) at 10 of 195 charges, by up to 0.85 eV, though at none in a Mo or W dichalcogenide.", "definitions": "A defect counts as named while its guests stay near their sites and no other atom leaves its own by most of a bond. Other defects of the same atoms, such as swaps, weren't searched in full. Charge transition levels are thermodynamic, between the lowest shapes and spins found at each charge, and include the weakly screened energy of charging a sheet in vacuum. Of the band gaps, only the screened hybrid's and G₀W₀'s have that energy too, so a level just beyond another method's edge (a negative depth) can be inside a free sheet's gap. The screened hybrid's depths can be a few tenths of an eV too large, as its gap is mostly wider than G₀W₀'s and lacks spin–orbit coupling. A substrate or a dielectric would narrow the gap, and make donors and acceptors shallower. A carrier spreads over the cell if its mean weight on the outer half of the atoms is over 60% of that on all. A charge that is only such a carrier isn't counted, and a method that doesn't hold a charge has no value for its levels. A defect that is positive at mid-gap acts as a donor, and one that is negative as an acceptor, while a neutral one may still be a deep trap. There two charges are given where a level lies within 0.1 eV, and a neutral defect's spread carrier counts as given up. The screening length is 2π times the in-plane polarisability. One-electron levels are Kohn–Sham eigenvalues above that method's valence band, aligned by the far atoms with no charge correction. They're among the ten bands on either side of the last filled one, less those that spread over the cell. Without spin or spin–orbit coupling each holds two electrons. HSE06's solid reservoirs have r²SCAN+rVV10's cells, which are scaled to its own minimum unless they hold layers, chains or molecules. In a limit that is rich in one of the host's elements, the monolayer sets the other's, and no further compound is considered. A method in which the monolayer is unstable against its elements has no such limits. Heights count from the bent sheet, and nearest atoms are in Å from the defect's middle, with z along the normal. Moments are Hirshfeld's. A small v is a vacancy.", "notes": ["Ba_W(0) has another spin within 0.05 eV in HSE06, so its spin is undecided.", "Ba_W(0) ended with other moments in r²SCAN+rVV10 with spin–orbit coupling than it started with.", "Ba_W(-1) is counted, in r²SCAN+rVV10 and the runs that start from it, with a net spin of 1 μB.", "Ba_W(-1) has another spin within 0.05 eV in HSE06, so its spin is undecided.", "Ba_W(-2) is counted, in r²SCAN+rVV10 and the runs that start from it, with a net spin of 0 μB.", "Ba_W(-2) has another spin within 0.05 eV in HSE06, so its spin is undecided.", "In HSE06 the level to the charge +2 lies well inside the valence band, and isn't listed.", "In HSE06 the charge -2 is stable over less than 0.15 eV, which is within the method's error."], "host_values": {"lattice_constants_Å": {"HSE06": [3.287], "r²SCAN+rVV10": [3.299], "rev-vdW-DF2": [3.304]}, "bonds_in_HSE06_Å": {"W–Se": [2.52]}, "band_gap_eV": {"HSE06": 2.08, "screened hybrid": 2.58, "r²SCAN+rVV10": 1.7, "rev-vdW-DF2": 1.6, "r²SCAN+rVV10 with spin–orbit coupling": 1.41, "G₀W₀ from r²SCAN, on HSE06's structure": 2.35}, "valence_band_from_the_vacuum_eV": {"HSE06": -5.47, "screened hybrid": -5.77, "r²SCAN+rVV10": -5.34, "rev-vdW-DF2": -5.31, "r²SCAN+rVV10 with spin–orbit coupling": -5.09}, "static_screening_length_in_r²SCAN+rVV10_Å": 44.1, "formation_energy_eV_per_formula_unit": {"HSE06": -1.94, "r²SCAN+rVV10": -1.62, "rev-vdW-DF2": -1.48}}, "formation_energy_when_neutral_eV": {"from bcc Ba and bcc W": {"HSE06": 4.64, "r²SCAN+rVV10": 3.94, "rev-vdW-DF2": 3.9}, "on the two limits": "They are lower bounds, since a guest's own compounds with the host's elements may form first, which can raise them by several eV.", "W-rich, with Ba from bcc Ba": {"HSE06": 4.64, "r²SCAN+rVV10": 3.94, "rev-vdW-DF2": 3.9}, "Se-rich, with Ba from bcc Ba": {"HSE06": 2.7, "r²SCAN+rVV10": 2.31, "rev-vdW-DF2": 2.42}}, "charge_with_the_Fermi_level_at_mid_gap": {"HSE06": "-1", "screened hybrid": "0 or -1", "r²SCAN+rVV10": "0 or -1", "rev-vdW-DF2": "0 or -1"}, "charges_stable_within_the_gap": {"HSE06": [1, 0, -1, -2], "screened hybrid": [1, 0, -1, -2]}, "charge_transition_levels": [{"transition": "(+1/0)", "from_the_vacuum_eV": {"HSE06": -5.29, "screened hybrid": -5.31, "r²SCAN+rVV10": -5.3, "rev-vdW-DF2": -5.29, "r²SCAN+rVV10 with spin–orbit coupling": -5.22}, "above_the_valence_band_eV": {"HSE06": 0.18, "screened hybrid": 0.46, "r²SCAN+rVV10": 0.04, "rev-vdW-DF2": 0.02, "r²SCAN+rVV10 with spin–orbit coupling": -0.14}, "below_the_conduction_band_eV": {"HSE06": 1.89, "screened hybrid": 2.12, "r²SCAN+rVV10": 1.66, "rev-vdW-DF2": 1.58, "r²SCAN+rVV10 with spin–orbit coupling": 1.55}}, {"transition": "(0/-1)", "caution": "Some of these results are doubtful; see the notes after them.", "from_the_vacuum_eV": {"HSE06": -4.54, "screened hybrid": -4.55, "r²SCAN+rVV10": -4.51, "rev-vdW-DF2": -4.5, "r²SCAN+rVV10 with spin–orbit coupling": -4.47}, "above_the_valence_band_eV": {"HSE06": 0.93, "screened hybrid": 1.22, "r²SCAN+rVV10": 0.84, "rev-vdW-DF2": 0.82, "r²SCAN+rVV10 with spin–orbit coupling": 0.62}, "below_the_conduction_band_eV": {"HSE06": 1.14, "screened hybrid": 1.36, "r²SCAN+rVV10": 0.87, "rev-vdW-DF2": 0.78, "r²SCAN+rVV10 with spin–orbit coupling": 0.8}, "notes_on_the_results": {"caution": ["At the charge -1, r²SCAN+rVV10 has another shape or spin than HSE06, and rev-vdW-DF2 starts from that."]}}, {"transition": "(-1/-2)", "from_the_vacuum_eV": {"HSE06": -3.47, "screened hybrid": -3.49, "r²SCAN+rVV10": -3.52, "rev-vdW-DF2": -3.64, "r²SCAN+rVV10 with spin–orbit coupling": -3.5}, "above_the_valence_band_eV": {"HSE06": 2.01, "screened hybrid": 2.28, "r²SCAN+rVV10": 1.82, "rev-vdW-DF2": 1.67, "r²SCAN+rVV10 with spin–orbit coupling": 1.59}, "below_the_conduction_band_eV": {"HSE06": 0.07, "screened hybrid": 0.3, "r²SCAN+rVV10": -0.12, "rev-vdW-DF2": -0.08, "r²SCAN+rVV10 with spin–orbit coupling": -0.18}, "notes_on_the_results": {"caution": ["At the charge -1, r²SCAN+rVV10 has another shape or spin than HSE06, and rev-vdW-DF2 starts from that. At the charge -2, r²SCAN+rVV10 has another shape or spin than HSE06, and rev-vdW-DF2 starts from that."]}}], "agreement_of_the_methods": "HSE06, r²SCAN+rVV10 and rev-vdW-DF2 agree on the sign of the formation energy from the elements, and span 0.74 eV, or 16% of the largest. HSE06, screened hybrid, r²SCAN+rVV10 and rev-vdW-DF2 agree on its charge at mid-gap, though a level lies close to there. From the vacuum, the 4 functionals' (+1/0) levels span 0.02 eV, or 1% of HSE06's gap. From the vacuum, the 4 functionals' (0/-1) levels span 0.05 eV, or 2% of HSE06's gap. From the vacuum, the 4 functionals' (-1/-2) levels span 0.17 eV, or 8% of HSE06's gap.", "states": [{"charge": 1, "method": "HSE06", "net_spin_μB": 1, "structure": "One Ba lies 0.98 Å along the normal from a site of W, with 9 Se at 2.83 (×3), 3.14 (×3), 3.79, 3.81 and 3.95 Å and 6 W at 3.63 (×4) and 3.66 (×2) Å. The sheet bends by 0.2 Å across the cell.", "largest_moments_μB": ["W 0.34", "W 0.33", "W 0.07"], "Bader_charges_e": ["Ba +1.21"], "one_electron_levels_in_the_gap_eV": {"HSE06": ["0.23: up, filled, 62% on W, 36% on Se", "0.75: up, empty, 63% on W, 35% on Se", "0.86: up, empty, 55% on W, 41% on Se", "1.52: up, empty, 71% on W, 28% on Se", "0.78: down, empty, 63% on W, 34% on Se", "0.84: down, empty, 62% on W, 35% on Se", "1.16: down, empty, 60% on W, 37% on Se", "1.74: down, empty, 67% on W, 32% on Se"], "r²SCAN+rVV10 with spin–orbit coupling": ["0.05: filled", "0.28 (×2): empty", "0.33: empty", "0.42: empty", "0.53: empty", "0.95: empty", "1.15: empty"]}, "charge_correction_eV": 0.73, "nearest_atoms": ["Ba 0.00 0.00 -1.22", "Se -1.71 -1.03 1.21", "Se 1.70 -1.03 1.21", "Se -0.01 1.99 1.22", "Se 2.28 -1.38 -2.15", "Se -2.29 -1.37 -2.15", "Se -0.01 2.67 -2.17", "W -3.50 -0.17 -0.24", "W -1.80 -3.03 -0.27", "W 3.49 -0.17 -0.23", "W 1.79 -3.04 -0.27", "W 1.65 3.08 -0.25", "W -1.66 3.08 -0.25", "Se 3.25 1.85 -1.82", "Se -3.27 1.85 -1.82"]}, {"charge": 0, "method": "HSE06", "net_spin_μB": 2, "structure": "One Ba lies 0.79 Å along the normal from a site of W, with 9 Se at 2.83, 2.85 (×2), 3.08 (×3), 3.85 and 3.91 (×2) Å and 6 W at 3.58 (×4) and 3.59 (×2) Å. The sheet bends by 0.2 Å across the cell.", "largest_moments_μB": ["W 0.40", "W 0.40", "W 0.29", "W 0.29", "Ba 0.09", "W 0.08", "W 0.08"], "Bader_charges_e": ["Ba +1.19"], "one_electron_levels_in_the_gap_eV": {"HSE06": ["0.24: up, filled, 64% on W, 34% on Se", "0.32: up, filled, 59% on W, 38% on Se", "0.82: up, empty, 54% on W, 42% on Se", "1.51: up, empty, 71% on W, 28% on Se", "0.94: down, empty, 62% on W, 35% on Se", "1.11: down, empty, 66% on W, 31% on Se", "1.32: down, empty, 58% on W, 38% on Se", "1.96: down, empty, 63% on W, 37% on Se"], "r²SCAN+rVV10 with spin–orbit coupling": ["0.14 (×2): filled", "0.38 (×2): empty", "0.60 (×2): empty", "1.16 (×2): empty"]}, "nearest_atoms": ["Ba 0.00 0.00 -0.98", "Se 1.75 -1.01 1.33", "Se 0.00 2.05 1.31", "Se -1.77 -1.03 1.31", "Se 2.25 -1.30 -2.10", "Se 0.00 2.61 -2.11", "Se -2.26 -1.31 -2.11", "W 1.82 -2.98 -0.21", "W 3.49 -0.09 -0.21", "W -1.63 3.10 -0.21", "W -3.50 -0.14 -0.21", "W -1.82 -2.99 -0.22", "W 1.68 3.07 -0.22", "Se -3.26 1.88 -1.78", "Se 3.31 1.90 -1.81", "Se 0.01 -3.82 -1.81"], "next_states_found": [{"higher_by_eV": {"HSE06": 0.0}, "net_spin_μB": 0, "structure": "One Ba lies 0.83 Å along the normal from a site of W, with 9 Se at 2.84 (×3), 3.08 (×3), 3.78 and 3.93 (×2) Å and 6 W at 3.58 (×2) and 3.60 (×4) Å. The sheet bends by 0.2 Å across the cell. Its moments are opposed (a broken-symmetry state), so this isn't a true gap between multiplets."}, {"higher_by_eV": {"HSE06": 0.18}, "net_spin_μB": 0, "structure": "One Ba lies 0.88 Å along the normal and 0.14 Å sideways from a site of W, with 8 Se at 2.82 (×2), 2.84, 3.10 (×3), 3.61 and 4.01 Å and 6 W at 3.52 (×2), 3.62 (×2) and 3.65 (×2) Å. The sheet bends by 0.2 Å across the cell."}]}, {"charge": -1, "method": "HSE06", "net_spin_μB": 3, "structure": "One Ba lies 0.46 Å along the normal from a site of W, with 9 Se at 2.87 (×3), 2.99 (×3) and 3.94 (×3) Å and 6 W at 3.52 Å.", "largest_moments_μB": ["W 0.38", "W 0.38", "W 0.38", "W 0.38", "W 0.38", "W 0.38", "Ba 0.18"], "Bader_charges_e": ["Ba +1.16"], "one_electron_levels_in_the_gap_eV": {"HSE06": ["0.24 (×2): up, filled, 66% on W, 31% on Se", "0.41: up, filled, 50% on Se, 45% on W, 6% on Ba", "1.55: up, empty, 71% on W, 28% on Se", "1.27 (×2): down, empty, 66% on W, 29% on Se", "1.42: down, empty, 55% on W, 39% on Se, 5% on Ba"], "r²SCAN+rVV10 with spin–orbit coupling": ["0.09: filled", "0.16: filled", "0.24: filled", "0.66 (×2): empty", "0.75: empty", "1.15: empty", "1.31: empty"]}, "charge_correction_eV": 0.77, "nearest_atoms": ["Ba 0.00 0.00 -0.59", "Se 0.00 2.13 1.51", "Se 1.85 -1.07 1.51", "Se -1.85 -1.07 1.51", "Se 0.00 2.50 -2.01", "Se 2.16 -1.25 -2.01", "Se -2.16 -1.25 -2.01", "W -1.66 3.07 -0.13", "W 1.83 -2.97 -0.13", "W 3.48 -0.10 -0.13", "W 1.65 3.07 -0.13", "W -3.49 -0.10 -0.13", "W -1.83 -2.97 -0.13"], "next_states_found": [{"higher_by_eV": {"HSE06": 0.01}, "net_spin_μB": 1, "structure": "One Ba lies 0.45 Å along the normal from a site of W, with 9 Se at 2.87 (×3), 2.99 (×3), 3.94 (×2) and 3.98 Å and 6 W at 3.51 (×5) and 3.53 Å. Its moments are opposed (a broken-symmetry state), so this isn't a true gap between multiplets."}]}, {"charge": -2, "method": "HSE06", "net_spin_μB": 2, "structure": "One Ba lies 0.06 Å sideways from a site of W, with 8 Se at 2.92 (×6) and 4.01 (×2) Å and 6 W at 3.45 (×2), 3.47 (×2) and 3.51 (×2) Å.", "largest_moments_μB": ["W 0.46", "W 0.45", "W 0.31", "W 0.30", "Ba 0.14", "W 0.07", "W 0.07"], "Bader_charges_e": ["Ba +1.14"], "one_electron_levels_in_the_gap_eV": {"HSE06": ["0.27: up, filled, 69% on W, 28% on Se", "0.38: up, filled, 58% on W, 37% on Se, 5% on Ba", "0.69: up, filled, 56% on W, 38% on Se, 6% on Ba", "1.76: up, empty, 65% on W, 34% on Se", "0.06: down, filled, 84% on Se, 10% on W, 6% on Ba", "0.69: down, filled, 65% on W, 31% on Se, 5% on Ba", "1.38: down, empty, 67% on W, 29% on Se, 5% on Ba", "1.41: down, empty, 56% on W, 39% on Se, 6% on Ba"], "r²SCAN+rVV10 with spin–orbit coupling": ["0.21: filled", "0.27: filled", "0.40: filled", "0.50: filled", "0.74: empty", "0.78: empty", "1.28: empty"]}, "charge_correction_eV": 3.04, "nearest_atoms": ["Ba 0.00 0.00 0.06", "Se 0.06 2.30 -1.74", "Se 2.02 -1.09 -1.74", "Se 2.05 -1.11 1.79", "Se 0.06 2.33 1.79", "Se -2.01 -1.15 1.83", "Se -1.98 -1.14 -1.77", "W -1.80 -2.94 0.01", "W -3.45 -0.09 0.02", "W 1.75 3.04 0.01", "W 3.51 0.00 0.01", "W -1.58 3.10 0.01", "W 1.89 -2.91 0.01"], "next_states_found": [{"higher_by_eV": {"HSE06": 0.0}, "net_spin_μB": 0, "structure": "One Ba lies 0.05 Å sideways from a site of W, with 6 Se at 2.91 Å and 6 W at 3.46 (×3), 3.48 and 3.51 (×2) Å. Its moments are opposed (a broken-symmetry state), so this isn't a true gap between multiplets."}, {"higher_by_eV": {"HSE06": 0.14}, "net_spin_μB": 0, "structure": "One Ba lies 0.30 Å along the normal from a site of W, with 9 Se at 2.86 (×3), 2.95 (×3) and 4.01 (×3) Å and 6 W at 3.50 Å."}]}], "lowest_neutral_shapes_of_the_search": [{"method": "r²SCAN+rVV10, roughly, in the small cell", "above_the_lowest_eV": 0.0, "net_spin_μB": 2, "structure": "One Ba lies 0.58 Å along the normal from a site of W, with 9 Se at 2.82 (×2), 2.84, 3.03 (×3) and 3.91 (×3) Å and 6 W at 3.50 (×2) and 3.52 (×4) Å."}, {"method": "r²SCAN+rVV10, roughly, in the small cell", "above_the_lowest_eV": 0.1, "net_spin_μB": 0, "structure": "One Ba lies 0.61 Å along the normal and 0.16 Å sideways from a site of W, with 7 Se at 2.80 (×2), 2.83, 3.03 (×2), 3.05 and 3.63 Å and 6 W at 3.43 (×2), 3.54 (×2) and 3.60 (×2) Å."}, {"method": "r²SCAN+rVV10, roughly, in the small cell", "above_the_lowest_eV": 0.16, "net_spin_μB": 0, "structure": "One Ba lies 0.16 Å sideways from a site of W, with 8 Se at 2.90 (×4), 2.92 (×2) and 3.88 (×2) Å and 6 W at 3.38 (×2), 3.50 (×2) and 3.55 (×2) Å."}], "run_times": ["r²SCAN+rVV10 single point in our DFT code (48 atoms): 18 s on 4 vCPUs (AMD EPYC).", "r²SCAN+rVV10 rough relaxations of the search, up to eight in turn, in our DFT code, 24 runs (48 atoms): 74 to 1,056 s each on 4 vCPUs (AMD EPYC 9755).", "relaxations with a learned potential, and not DFT (48 atoms): 3 s on one shared H100.", "r²SCAN+rVV10 single point in our DFT code, 7 runs (108 atoms): 36 to 169 s each on 16 vCPUs (AMD EPYC, AMD EPYC 9755).", "r²SCAN+rVV10 relaxation in our DFT code, 16 runs (108 atoms): 114 to 524 s each on 16 vCPUs (AMD EPYC 9755, Intel Xeon 6975P-C).", "HSE06 single point in our DFT code (108 atoms): 14 s on one H200.", "HSE06 relaxation in our DFT code, 19 runs (108 atoms): 13 to 62 s each on one H100.", "HSE06 search for a lower electronic state in our DFT code, 5 runs (108 atoms): 41 to 59 s each on one H100.", "r²SCAN+rVV10 search for a lower electronic state in our DFT code, 7 runs (108 atoms): 403 to 3,351 s each on 16 vCPUs (AMD EPYC 9755, Intel Xeon 6975P-C).", "screened hybrid single point in our DFT code (108 atoms): 24 s on one H100.", "screened hybrid single point with a search for a lower electronic state in our DFT code, 5 runs (108 atoms): 45 to 132 s each on one H100.", "rev-vdW-DF2 single point in our DFT code (108 atoms): 27 s on 16 vCPUs (AMD EPYC).", "rev-vdW-DF2 relaxation with a search for a lower electronic state in our DFT code, 5 runs (108 atoms): 99 to 368 s each on 16 vCPUs (AMD EPYC 9755, Intel Xeon 6975P-C).", "r²SCAN+rVV10 spin–orbit single point in our DFT code (108 atoms): 14 s on one H100.", "r²SCAN+rVV10 spin–orbit single point with a search for a lower electronic state in our DFT code, 5 runs (108 atoms): 21 to 199 s each on one H100."]}